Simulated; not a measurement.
{"formula": "Li4CuMn3(PO4)4", "space_group": "Pm", "property": "magnetic ground state among collinear orders", "method": {"name": "r²SCAN+U (U = 1.7 eV on Mn)", "program": "dft", "known_error": "On oxides and halides with a U in our tests, it told rightly whether a magnet has a net moment or is an antiferromagnet in 158 of 184, missed measured ordered moments by 0.3 μB on average, and gave an order to 10 of 11 that really have none. Its competing phases and elements may have used any of our builds. Put on one zero, their energies agreed within 0.13 meV per atom in nine of ten, but about one magnetic run in fifty ended in another state."}, "notes": ["The moments are spins alone, and a site's is that within a sphere whose radius is about 0.4 of its atom's shortest bond.", "A label such as Mn1 counts that element's sites, in the structure's order.", "r²SCAN binds monovalent Cu in oxides too weakly against divalent Cu and the metal, by about 0.1 eV for each Cu atom in our test against measurement. So it makes Cu₂O unstable against CuO and Cu, though the real one is stable."], "caution": "Some of these results are doubtful; see the notes after them.", "structure": {"cell": {"a": 4.723, "b": 6.11, "c": 10.258, "beta": 91.22}, "sites": [["Li", "2c", 0, 0.2516, 0], ["Li", "2c", 0.487, 0.2532, 0.4874], ["Cu", "1a", 0.9324, 0, 0.2794], ["Mn", "1a", 0.5184, 0, 0.7726], ["Mn", "1b", 0.0257, 0.5, 0.7109], ["Mn", "1b", 0.463, 0.5, 0.2101], ["P", "1a", 0.0704, 0, 0.5771], ["P", "1a", 0.4029, 0, 0.0932], ["P", "1b", 0.591, 0.5, 0.9], ["P", "1b", 0.9075, 0.5, 0.3993], ["O", "1a", 0.1792, 0, 0.4352], ["O", "1a", 0.2935, 0, 0.95], ["O", "1a", 0.7295, 0, 0.1046], ["O", "1a", 0.7485, 0, 0.5825], ["O", "1b", 0.2298, 0.5, 0.4008], ["O", "1b", 0.268, 0.5, 0.8964], ["O", "1b", 0.7185, 0.5, 0.0395], ["O", "1b", 0.7792, 0.5, 0.5365], ["O", "2c", 0.2107, 0.2, 0.6464], ["O", "2c", 0.2705, 0.2035, 0.1572], ["O", "2c", 0.7198, 0.2985, 0.8297], ["O", "2c", 0.7747, 0.2994, 0.327]], "relaxed_in": "r²SCAN+U (U = 1.7 eV on Mn)", "starting_structure": "a calculated one from the Materials Project"}, "values": {"magnetic_order": "ferrimagnetic", "kind_of_order_is_decided_in_this_method": false, "net_moment_μB_per_formula_unit": 4.0, "magnetisation_T": 0.16, "site_moments_μB": {"Cu": -0.7, "Mn1": -4.24, "Mn2": 4.22, "Mn3": 4.19, "O1": -0.06, "O3": -0.05}, "list_of_orders": [{"order": "the ground state's order (spins opposed in all of the Cu–Mn3 pairs at 3.84 Å, all of the Mn1–Mn2 pairs at 3.89 Å, all at 3.94 Å and all of the Mn1–Mn3 pairs at 5.44 Å)", "energy_meV_per_magnetic_atom": -19.4}, {"order": "spins opposed in all of the Cu–Mn3 pairs at 3.84 Å, all of the Mn1–Mn2 pairs at 3.89 Å, all at 3.94 Å and none of the Mn1–Mn3 pairs at 5.44 Å", "energy_meV_per_magnetic_atom": -18.7}, {"order": "spins opposed in all of the Cu–Mn3 pairs at 3.84 Å, none of the Mn1–Mn2 pairs at 3.89 Å, all at 3.94 Å and all of the Mn1–Mn3 pairs at 5.44 Å", "energy_meV_per_magnetic_atom": -17.2}, {"order": "Cu opposed to Mn (spins opposed in all of the Cu–Mn3 pairs at 3.84 Å, none of the Mn1–Mn2 pairs at 3.89 Å, none at 3.94 Å and none of the Mn1–Mn3 pairs at 5.44 Å)", "energy_meV_per_magnetic_atom": -14.1}, {"order": "parallel spins", "energy_meV_per_magnetic_atom": 0}]}, "ground_state": {"method": "r²SCAN+U", "program": "dft", "energy_above_hull_meV_per_atom": 8}, "notes_on_the_results": {"notes": ["By their coarse meshes of k-points, the list's energies can be several meV off.", "The magnetic order is undecided, since the lowest states are too close to rank with confidence. One of them has opposed spins and no net moment, and the values are for another. Spins are opposed in all of the Cu–Mn3 pairs at 3.83 Å and in all of the Mn1–Mn2 pairs at 3.88 Å.", "This is the lowest state found from 48 collinear starts. The list's distances and energies, per Cu or Mn atom, are from rougher runs with fewer k-points, on the structure relaxed from parallel spins. With the two compared states relaxed and with the full k-points, this state lies 20 meV per Cu or Mn atom below parallel spins. The list leaves out further states, from −16.4 up.", "The crystal has moments on Cu, which has no U, and in our tests on such compounds the gap in r²SCAN+U was typically a third of HSE06's."]}}